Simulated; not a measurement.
{"formula": "Na2Cu(CO3)2", "space_group": "P2_1/c", "property": "band gap", "method": {"name": "HSE06, without phonons or spin–orbit coupling", "program": "dft", "known_error": "In our tests on nine magnetic oxides of copper, HSE06's gap was always wider than the measured one, by 1.4 eV on average."}, "notes": ["The least direct gap is taken within one spin.", "Excitations within a partly filled d shell can absorb light far below this gap.", "Coordinates of k are in the reciprocal axes of the conventional cell.", "The remaining notes are on the crystal's structure and ground state.", "r²SCAN can choose the wrong magnetic order, or give one to a crystal that really has none."], "caution": "The crystal's structure or ground state is in some doubt; see the notes after the results.", "values": {"band_gap_eV": 3.74, "gap_type": "between opposite spins", "valence_top_at": "zone-boundary point k = (0.5, 0, 0)", "conduction_bottom_at": "zone-boundary point k = (0.5, 0, 0)", "least_direct_gap_eV": 4.3, "least_direct_gap_at": "zone-boundary point k = (0.5, 0, 0)", "sizes_of_the_largest_moments_within_atomic_spheres_μB": {"Cu": 0.74}}, "structure": {"cell": {"a": 5.638, "b": 8.072, "c": 6.148, "beta": 115.17}, "sites": [["Na", "4e", 0.3632, 0.0923, 0.684], ["Cu", "2a", 0, 0, 0], ["C", "4e", 0.1934, 0.7319, 0.8698], ["O", "4e", 0.0214, 0.2227, 0.1196], ["O", "4e", 0.2144, 0.5751, 0.8264], ["O", "4e", 0.3776, 0.6681, 0.4036]], "relaxed_in": "r²SCAN", "starting_structure": "a measured one from the Crystallography Open Database"}, "ground_state": {"method": "r²SCAN", "program": "dft", "energy_above_hull_meV_per_atom": 0, "band_gap_eV": 1.53, "magnetic_order": "ferromagnetic", "kind_of_order_is_decided_in_this_method": false}, "notes_on_the_results": {"notes": ["The valence top is in the majority spin, and the conduction bottom in the other.", "The remaining notes are on the crystal's structure and ground state.", "The magnetic order is undecided, since the lowest states are too close to rank with confidence.", "The gap depends on the order: in r²SCAN and on the same k-points, another state, with opposed spins and no net moment, has a gap that is 0.09 eV wider."]}, "run_times": {"this_property": ["HSE06 single point with band energies (22 atoms, 32 k-points, bands at 1 k-point, spin-polarised): 57 s on 16 vCPUs (AMD EPYC)."]}}